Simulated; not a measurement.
{"formula": "V2MoO8", "space_group": "Cmm2", "property": "surface energy and band edges", "of": {"face": "(0 0 1)", "terminations": ["O, with 4 O at 0.12 Å beneath it as cut", "3 O, with 2 V at 1.59 Å beneath it as cut"]}, "method": {"name": "r²SCAN+rVV10 on a slab", "program": "dft"}, "notes": ["The cut breaks 2.9 Mo–O (2.36 Å) bonds per nm², for the two new faces together.", "The slab's two sides differ, so its energy and stress are their means, and any pair of numbers is in the order of the terminations.", "The slab is bare and stoichiometric. A learned potential (PET-OMat) chose its cut.", "The remaining notes are on the crystal's structure and ground state.", "A real form can lie above another if it is made at high pressure or temperature. DFT can also misrank two forms, as r²SCAN puts rutile above anatase, and hcp Co above bcc.", "The gap in r²SCAN+rVV10 is typically 20 to 30% too narrow, by our tests."], "caution": "Some of these results are doubtful; see the notes after them.", "structure": {"cell": {"a": 3.64, "b": 19.148, "c": 4.061}, "sites": [["V", "4e", 0, 0.1878, 0], ["Mo", "2a", 0, 0, 0.0236], ["O", "2a", 0, 0, 0.6059], ["O", "2b", 0, 0.5, 0.1215], ["O", "4e", 0, 0.0978, 0.0991], ["O", "4e", 0, 0.1869, 0.6099], ["O", "4e", 0, 0.291, 0.0839]], "relaxed_in": "r²SCAN+rVV10", "starting_structure": "a calculated one from the Materials Project", "slab": {"atoms": 55, "thickness_A": 20.3, "surface_cell": {"a": 3.64, "b": 9.75, "gamma": 100.8}}}, "values": {"mean_surface_energy_J_per_m2": null, "ionisation_energy_eV": null, "electron_affinity_eV": null}, "ground_state": {"method": "r²SCAN+rVV10", "program": "dft", "energy_above_hull_meV_per_atom": 44, "magnetic_order": "none"}, "notes_on_the_results": {"notes": ["As cut, the slab seems to have an electric field inside, from a polar cut or from charge that passes between its sides, and it wasn't relaxed. Another termination of this face needn't have one. Such a field tilts a slab's levels, and makes its energy depend on its thickness. So its figures are unreliable, and none is given as a value.", "The remaining notes are on the crystal's structure and ground state.", "Another structure of this formula, one from the Materials Project in space group Cm, lies 17 meV per atom below the crystal."], "on_the_method": {"known_error": "None applies, since it gives no value."}}, "run_times": {"this_property": ["The learned potential PET-OMat, screening and relaxations of candidate slabs, 2 runs (at most 128 atoms): 6.8 min (1 face) and 8.4 min (14 faces) on 16 vCPUs.", "r²SCAN+rVV10 single point, 6 runs: from 28 s (11 atoms, 1,440 k-points) to 6.2 min (154 atoms, 6 k-points, cell with vacuum) on 16 vCPUs, summing to 21 min.", "r²SCAN+rVV10 single point, 2 runs: 15 s (11 atoms, 108 k-points) and 27 s (22 atoms, 60 k-points) on 4 vCPUs (AMD EPYC).", "r²SCAN+rVV10 relaxation in a fixed cell, 2 runs (4 k-points, cell with vacuum, 11 steps): 19 min (110 atoms) and 61 min (154 atoms) on 16 vCPUs (AMD EPYC).", "r²SCAN+rVV10 single point with band energies (154 atoms, 6 k-points, bands at 14 k-points, cell with vacuum): 45 min on 16 vCPUs (Intel Xeon).", "r²SCAN+rVV10 single point with band energies, 2 runs (11 atoms, bands at 1 k-point): 12 s (60 k-points) and 15 s (100 k-points) on 4 vCPUs (AMD EPYC).", "HSE06 single point with band energies (11 atoms, 100 k-points, bands at 4 k-points): 73 s on 16 vCPUs (AMD EPYC).", "HSE06 single point (110 atoms, 2 k-points, cell with vacuum): 90 min on 32 vCPUs (Intel Xeon).", "Together these used 91 vCPU-hours.", "These runs were for 2 cuts of its faces together."]}}